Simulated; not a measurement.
{"formula": "AgGa5Al2", "space_group": "P1", "property": "plasma frequency and Fermi velocity", "method": {"name": "r²SCAN", "program": "The DFT code and BoltzTraP2 26.3.1", "known_error": "In our tests on 28 metals, its plasma frequencies missed the measured ones by 13% in the median and were mostly too high, most of all in the magnets Fe and FeSn, at 1.7 and 2.6 times the measured."}, "notes": ["BoltzTraP2 interpolated the bands from 5930 irreducible k-points. The sums over the Fermi surface are at 300 K, without spin–orbit coupling. The plasma frequency is Drude's, unscreened. All electrons are taken to have one mean free path λ, which isn't calculated. Correlations that make electrons heavier are left out."], "values": {"plasma_frequency_eV": 7.48, "rms_fermi_velocity_1e5_m_per_s": 10.7, "resistivity_times_mean_free_path_1e-16_ohm_m2": 10.2, "lowest_plasma_frequency_eV": 6.69, "highest_plasma_frequency_eV": 8.24, "resistivity_times_mean_free_path_along_best_axis_1e-16_ohm_m2": 8.5, "resistivity_times_mean_free_path_along_worst_axis_1e-16_ohm_m2": 12.4}, "structure": {"cell": {"a": 5.383, "b": 5.271, "c": 5.617, "alpha": 74.92, "beta": 74.41, "gamma": 69.62}, "sites": [["Ag", "1a", 0, 0, 0], ["Ga", "1a", -0.0112, 0.9806, 0.5049], ["Ga", "1a", 0.4637, 0.991, 0.6297], ["Ga", "1a", 0.4782, 0.9708, 0.1325], ["Ga", "1a", 0.4735, 0.4945, 1.0027], ["Ga", "1a", 0.9465, 0.4812, 0.1441], ["Al", "1a", 0.4692, 0.515, 0.5013], ["Al", "1a", 0.9511, 0.4663, 0.6409]], "relaxed_in": "r²SCAN", "starting_structure": "a calculated one from the Alexandria database"}, "ground_state": {"method": "r²SCAN", "program": "dft", "energy_above_hull_meV_per_atom": 98, "magnetic_order": "none"}, "notes_on_the_results": {"notes": ["The plasma frequency is 8.24 eV at 2° from [1−10], 7.43 at 10° from [111] and 6.69 at 16° from the normal to the ab plane, with a root mean square of 7.48. On their own k-mesh, these sums have 0.33 states per eV and atom at the Fermi level.", "The resistivity times λ is 8.50 × 10⁻¹⁶ Ω m² at 2° from [1−10], 10.5 at 4° from [111] and 12.4 at 23° from the normal to the ab plane, with a harmonic mean of 10.2."]}, "run_times": {"this_property": ["r²SCAN single point with band energies, 9 runs (8 atoms, 336 k-points): from 17 s (bands at 253 k-points) to 48 s (bands at 1,977 k-points) on 16 vCPUs (AMD EPYC), summing to 4.4 min.", "BoltzTraP2, band interpolation and Boltzmann transport, 3 runs (8 atoms, 6 bands): from 21 s (253 irreducible k-points) to 43 s (2,020 irreducible k-points) on 4 vCPUs (Intel Xeon), summing to 86 s.", "BoltzTraP2, band interpolation and Boltzmann transport (8 atoms, 6 bands, 5,930 irreducible k-points): 2.8 min on 32 vCPUs (AMD EPYC).", "Together these used 2.8 vCPU-hours."]}}